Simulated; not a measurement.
{"formula": "MgBeSi2P4", "space_group": "I-4", "property": "point defect", "of": {"defect": "Li on Mg's site"}, "method": {"name": "DD-RSH-CAM supercell at one k-point, with the atoms held where r²SCAN left them after a search in PBEsol, and corrected for its size", "program": "VASP 6.6.1, with our DFT code for the band gap and the permittivities, and pydefect 0.10.1 for the correction", "known_error": "Four deep acceptors' levels were 0.4 to 1.2 eV deeper than measured."}, "notes": ["Charges from +1 to −1 were calculated, in a supercell of 48 atoms whose images lie 10.0 Å apart. There, at one mean-value k-point, away from Γ, VASP relaxed ten defect structures with PBEsol, and then, with r²SCAN, the best at each charge that the defect held. A relaxation stops, often at its first step in the second functional, once it is predicted to gain under 4 meV more in the first or 8 meV in the second, and that gain is counted. One that runs out of steps may have up to 50 meV left. The size correction (after Kumagai and Oba) uses a static permittivity of 10.1 to 10.4 by axis.", "The remaining notes are on the crystal's structure and ground state.", "The gap in r²SCAN is typically 20 to 30% too narrow, by our tests."], "caution": "Some of these results are doubtful; see the notes after them.", "values": {"stable_charges": null, "transition_levels": null}, "structure": {"cell": {"a": 5.368, "c": 10.417}, "sites": [["Mg", "2a", 0, 0, 0], ["Be", "2c", 0, 0.5, 0.25], ["Si", "2b", 0, 0, 0.5], ["Si", "2d", 0, 0.5, 0.75], ["P", "8g", 0.2288, 0.2354, 0.3657]], "relaxed_in": "r²SCAN", "starting_structure": "a calculated one from the Open Quantum Materials Database"}, "ground_state": {"method": "r²SCAN", "program": "our DFT code", "energy_above_hull_meV_per_atom": 54, "magnetic_order": "none"}, "notes_on_the_results": {"notes": ["VASP then ran DD-RSH-CAM on three of the defect's structures and on the perfect cell, with the atoms held. Those are the states that were stable in r²SCAN or might become so, and the hybrid hasn't tested any other charge. The valence-band top is the perfect cell's highest level, moved by r²SCAN's step from its k-point to the true top, and the gap of 2.1 eV is DD-RSH-CAM's by our DFT code. DD-RSH-CAM's share of exact exchange falls from 100% at short range to 12% at long range, which is the inverse of the crystal's electronic permittivity, and is half way between at 0.4 Å.", "Its levels in DD-RSH-CAM aren't settled, since at a charge of 0 a carrier has a wide orbital, which in so small a cell gains up to 0.2 eV too much by exchange with itself.", "Counting from the valence-band top, the study from r²SCAN's energies, in HSE06's gap of 2.0 eV, has (0/−1) at 0.45 eV. That puts (0/−1) 1.53 eV below HSE06's conduction-band bottom. That study's energy at a charge of 0 isn't plain r²SCAN's, whose self-interaction tends to spread a carrier. The trapped hole's energy is taken from its orbital, as calculated in the same structure without that carrier.", "These further numbers aren't settled. By DD-RSH-CAM's own states, at +1, 0 and −1, (0/−1) lies 0.44 eV above the valence-band top. The energy of so spread a hole depends on the cell. At its one k-point, the perfect crystal's highest filled level lies 0.10 eV below the valence-band top, and the hole gains up to 0.23 eV by exchange with itself."]}, "run_times": {"this_property": ["Our DFT code, r²SCAN DFPT permittivity and Born charges with their ground state (8 atoms, 5×5×5 k-mesh, further k-points of its own for the field's response): 12 s on 16 vCPUs (AMD EPYC).", "Our DFT code, RPA@r²SCAN dielectric matrix at one q-point with its ground state (8 atoms, 4 k-points, 626 empty bands, 150 eV screening cutoff): 9 s on 16 vCPUs (Intel Xeon).", "Our DFT code, DD-RSH-CAM single point (8 atoms, 75 k-points): 24 s on 16 vCPUs (AMD EPYC).", "Our DFT code, DD-RSH-CAM's screened stand-in single point with band energies (8 atoms, 75 k-points, bands at 4 k-points): 58 s on 16 vCPUs (Intel Xeon).", "Our DFT code, r²SCAN single point (8 atoms, 75 k-points): 4 s on 4 vCPUs (Intel Xeon 6975P-C).", "Our DFT code, HSE06 single point with band energies (8 atoms, 75 k-points, bands at 4 k-points): 44 s on 16 vCPUs (Intel Xeon).", "Our DFT code, r²SCAN single point with band energies (8 atoms, 128 k-points, bands at 4 k-points): 4 s on 4 vCPUs (AMD EPYC 9R45).", "Our DFT code, r²SCAN DFPT Γ-point phonons, permittivity and Born charges with their ground state (8 atoms, 5×5×5 k-mesh, further k-points of its own for the field's response): 52 s on 4 vCPUs (Intel Xeon 6975P-C).", "pydefect, finite-size charge corrections, 14 runs: 2 to 4 s each on 4 vCPUs, summing to 39 s.", "Its runs, timed or not, include those on the perfect crystal, and the semilocal search for the defect's structures."]}}